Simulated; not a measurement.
{"formula": "Gd8Rh5C12", "space_group": "C2/m", "property": "relaxed structure and formation energy", "method": {"name": "r²SCAN", "program": "dft", "known_error": "On alloys and other crystals with few anions or none in our tests, it missed measured formation enthalpies by 0.05 eV per atom and volumes by 1.5% on average. Its competing phases and elements may have used any of our builds. Put on one zero, their energies agreed within 0.13 meV per atom in nine of ten, but about one magnetic run in fifty ended in another state."}, "notes": ["The hull is built from a list of measured and predicted phases of these elements, in the same method. Most of those were relaxed by a learned potential and then loosely by DFT, which in a few left the potential's cell as it was.", "In our tests the cohesive energies of 22 transition metals missed by 0.4 eV per atom on average, and a compound carries its elements' errors in proportion.", "The states at the Fermi level are averaged over about 0.1 eV.", "A label such as Gd1 counts that element's sites, in the structure's order.", "Our list of phases has no other structure of this formula, so none was compared.", "r²SCAN can choose the wrong magnetic order in a metal."], "caution": "Some of these results are doubtful; see the notes after them.", "structure": {"cell": {"a": 27.928, "b": 3.622, "c": 7.463, "beta": 93.11}, "sites": [["Gd", "4i", 0.2944, 0, 0.8792], ["Gd", "4i", 0.3012, 0, 0.3893], ["Gd", "4i", 0.4121, 0, 0.1702], ["Gd", "4i", 0.4532, 0, 0.7062], ["Rh", "2a", 0, 0, 0], ["Rh", "4i", 0.1084, 0, 0.4856], ["Rh", "4i", 0.1174, 0, 0.1275], ["C", "4i", 0.023, 0, 0.7568], ["C", "4i", 0.0483, 0, 0.6165], ["C", "4i", 0.1594, 0, 0.8861], ["C", "4i", 0.168, 0, 0.3498], ["C", "4i", 0.207, 0, 0.8716], ["C", "4i", 0.2158, 0, 0.3679]], "relaxed_in": "r²SCAN", "before_relaxation": {"source": "a calculated one from the Materials Project", "space_group": "C2/m", "cell": {"a": 28.101, "b": 3.624, "c": 7.476, "beta": 93.64}, "sites": [["Gd", "4i", 0.294, 0, 0.8838], ["Gd", "4i", 0.3004, 0, 0.3911], ["Gd", "4i", 0.4118, 0, 0.1716], ["Gd", "4i", 0.4529, 0, 0.7026], ["Rh", "2a", 0, 0, 0], ["Rh", "4i", 0.1096, 0, 0.4913], ["Rh", "4i", 0.117, 0, 0.1286], ["C", "4i", 0.0226, 0, 0.7561], ["C", "4i", 0.0479, 0, 0.6159], ["C", "4i", 0.1589, 0, 0.8752], ["C", "4i", 0.1681, 0, 0.3489], ["C", "4i", 0.2068, 0, 0.8689], ["C", "4i", 0.2159, 0, 0.3647]]}}, "values": {"formation_energy_eV_per_atom": -0.452, "energy_above_hull_meV_per_atom": 0, "cohesive_energy_eV_per_atom": 6.48, "band_gap_eV": 0.0, "states_at_fermi_level_per_eV_per_atom": 0.23, "unenhanced_sommerfeld_coefficient_mJ_per_K2_per_mol_of_atoms": 0.55, "density_g_per_cm3": 8.44, "volume_Å3_per_atom": 15.08, "magnetic_order": "antiferromagnetic", "kind_of_order_is_decided_in_this_method": false, "net_moment_μB_per_formula_unit": 0.0, "dimensions_of_bonding": 3, "is_polar": false, "nearest_neighbours_Å": {"C–C": 1.29, "Rh–C": 1.96, "Gd–C": 2.38}, "neighbours": {"Gd1": "9 C at 2.44 to 2.79 Å, 2 Rh at 3.06 Å and 9 Gd at 3.62 to 3.84 Å", "Gd2": "9 C at 2.38 to 2.99 Å, 2 Rh at 3.20 Å and 9 Gd at 3.58 to 3.84 Å", "Gd3": "6 C (2 at 2.60, 2 at 2.62 and 2 at 2.71 Å), 6 Rh (2 at 2.95, 2 at 3.22 and 2 at 3.35 Å) and 4 Gd (1 at 3.58, 2 at 3.62 and 1 at 3.71 Å)", "Gd4": "6 C (2 at 2.67, 2 at 3.01 and 2 at 3.31 Å), 6 Rh (2 at 2.83, 2 at 3.00 and 2 at 3.08 Å) and 3 Gd (2 at 3.62 and 1 at 3.71 Å) [2 more C at 3.84 Å]", "Rh1": "2 C at 1.96 Å (180° apart), 8 Gd (4 at 3.08 and 4 at 3.35 Å) and 2 Rh at 3.37 Å", "Rh2": "2 C at 1.99 and 2.00 Å (179° apart), 1 Rh at 2.70 Å and 6 Gd (2 at 2.83, 2 at 3.20 and 2 at 3.22 Å)", "Rh3": "2 C at 2.12 and 2.20 Å (106° apart), 1 Rh at 2.70 Å and 6 Gd (2 at 2.95, 2 at 3.00 and 2 at 3.06 Å)", "C1": "1 C at 1.29 Å, 1 Rh at 1.96 Å (C–C–Rh 166°) and 4 Gd (2 at 2.60 and 2 at 2.67 Å)", "C2": "1 C at 1.29 Å, 1 Rh at 1.99 Å (C–C–Rh 155°) and 4 Gd (2 at 2.62 and 2 at 3.01 Å)", "C3": "1 C at 1.34 Å, 1 Rh at 2.20 Å (C–C–Rh 130°) and 6 Gd (2 at 2.71, 2 at 2.79 and 2 at 2.99 Å)", "C4": "1 C at 1.33 Å, 2 Rh at 2.00 and 2.12 Å and 4 Gd (2 at 2.74 and 2 at 2.76 Å)", "C5 and C6": "1 C at 1.33 to 1.34 Å and 5 Gd at 2.38 to 2.66 Å"}, "lowest_mixture_of_other_formulas": [{"formula": "GdC2", "space_group": "Immm", "share_of_atoms": 0.66, "formation_energy_eV_per_atom": -0.339, "structure_is_from": "our own calculations"}, {"formula": "GdRh2", "space_group": "Fd-3m", "share_of_atoms": 0.3, "formation_energy_eV_per_atom": -0.736, "structure_is_from": "the Materials Project"}, {"formula": "C", "share_of_atoms": 0.04}], "energy_above_that_mixture_meV_per_atom": -7}, "notes_on_the_results": {"notes": ["DFT reaches this structure both by itself and after a learned potential has taken the relaxation's first steps. No distortion of lower symmetry was looked for, except any that an order of spins or orbitals brings, so the crystal may be unstable against one.", "Through their 9 C, Gd1 and Gd2 each share faces with 4 Gd, edges with 9 Gd, and corners with 2 Gd. Through its 6 C, Gd3 shares faces with 3 Gd, edges with 5 Gd, and corners with 6 Gd (Gd–C–Gd 126 to 153°). Through its 6 C, Gd4 shares faces with 4 Gd, edges with 5 Gd, and corners with 2 Gd (Gd–C–Gd 153°). That count leaves out Rh.", "The formation energy is relative to ferromagnetic hcp Gd, fcc Rh and graphite.", "The relaxed crystal is itself among the listed phases, one from the Materials Project, and the Materials Project or the COD lists a sample in its space group.", "The magnetic order is undecided, since the lowest states are too close to rank with confidence."]}, "run_times": {"relaxation_and_ground_state": ["The learned potential PET-OMat, first guess at the structure, which DFT may not use (25 atoms): 8 s on 4 vCPUs (AMD EPYC).", "r²SCAN single point, 56 runs (spin-polarised): from 15 s (25 atoms, 40 k-points) to 2.1 min (50 atoms, 98 k-points, light settings) on 16 vCPUs (AMD EPYC), summing to 58 min.", "r²SCAN relaxation, 2 runs (25 atoms, spin-polarised): 29 s (48 k-points, 6 steps) and 69 s (96 k-points, 8 steps) on 16 vCPUs (AMD EPYC).", "r²SCAN single point with band energies (50 atoms, 147 k-points, bands at 96 k-points, spin-polarised): 2.8 min on 16 vCPUs (AMD EPYC).", "Together these used 17 vCPU-hours."]}}